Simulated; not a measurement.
{"formula": "RbTlGa2I4", "space_group": "P2/m", "property": "Bader charges", "method": {"name": "r²SCAN+rVV10, with Bader's analysis of the density", "program": "our DFT code", "known_error": "In our tests on over 100 crystals, our DFT code's and VASP's mean charges of an element differed by 0.01 e in the median, and by about 0.3 e at most, in perchlorates, where our DFT code's match a calculation with all the electrons."}, "notes": ["A Bader charge is not an oxidation state: in a salt it's usually smaller, and in an alloy it also counts how the atoms share the space.", "Our own script averages the atoms' charges, and gives any maximum of the density on a bond between two like atoms of a non-metal or metalloid to those atoms.", "The values leave out spin–orbit coupling.", "The remaining notes are on the crystal's structure and ground state.", "Without spin–orbit coupling, the gap in r²SCAN+rVV10 of a halide of Tl or Pb is typically about 10% too narrow.", "With spin–orbit coupling a gap in r²SCAN+rVV10 is usually too narrow, so it needn't be nearer the real one than the gap without."], "values": {"mean_charges_e": {"Rb": 0.8, "Tl": 0.58, "Ga": 0.57, "I": -0.63}, "mean_basin_volumes_Å3": {"Rb": 29.0, "Tl": 34.7, "Ga": 25.4, "I": 50.8}}, "structure": {"cell": {"a": 8.306, "b": 4.793, "c": 8.451, "beta": 109.08}, "sites": [["Rb", "1a", 0, 0, 0], ["Tl", "1e", 0.5, 0.5, 0], ["Ga", "1f", 0, 0.5, 0.5], ["Ga", "1g", 0.5, 0, 0.5], ["I", "2m", 0.2468, 0, 0.7277], ["I", "2n", 0.2629, 0.5, 0.2762]], "relaxed_in": "r²SCAN+rVV10", "starting_structure": "a calculated one from the Alexandria database"}, "ground_state": {"method": "r²SCAN+rVV10", "program": "our DFT code", "energy_above_hull_meV_per_atom": 126, "magnetic_order": "none"}, "run_times": {"this_property": ["Our DFT code, r²SCAN+rVV10 single point with Bader charges (8 atoms, 120 k-points): 44 s on 4 vCPUs (Intel Xeon)."]}}